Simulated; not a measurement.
{"formula": "RbAuS", "space_group": "Cmcm", "property": "orbital make-up of the electronic states", "method": {"name": "r²SCAN+rVV10, with Löwdin's projections of the states", "program": "our DFT code", "known_error": "In our tests on 61 crystals, our DFT code and VASP agreed within 0.05 eV on a centre and 1 point on a share nine times in ten, but another choice of orbitals often changes a share by 10 to 60% of itself, and typically moves a centre by 0.1 eV, or by 0.3 for an early metal's d and 0.7 for a metal's p."}, "notes": ["Our DFT code projects the states on free atoms' orbitals, made orthogonal by Löwdin's method, and our own script averages over energy, so counts and shares are approximate.", "A shell's centre is the mean energy of the middle 80% of its filled states, over all its element's atoms, and its marks are the means around their 10% and 90% points. Its count includes its share of the bonds, so a formally empty shell has one too.", "Energies are from the valence-band top, and states are counted down to −12 eV, or −17 for Rb 4p and S 3p. A shell may have gaps between its marks, so its centre is a mean and needn't be a level. Weight in a distant band can pull a mark far out, and the centre too.", "The shares of the highest filled and the lowest empty state are means over any states that are degenerate with them. Those within 0.3 eV can differ, since a flatter band nearby can outweigh that state.", "These states are calculated without spin–orbit coupling, which would split Au 5d and Rb 4p.", "The remaining notes are on the crystal's structure and ground state.", "The gap in r²SCAN+rVV10 is typically 20 to 30% too narrow, by our tests.", "With spin–orbit coupling a gap in r²SCAN+rVV10 is usually too narrow, so it needn't be nearer the real one than the gap without."], "caution": "Some of these results are doubtful; see the notes after them.", "structure": {"cell": {"a": 6.546, "b": 8.118, "c": 6.503}, "sites": [["Rb", "4c", 0, 0.3756, 0.25], ["Au", "4a", 0, 0, 0], ["S", "4c", 0, 0.7962, 0.25]], "relaxed_in": "r²SCAN+rVV10", "starting_structure": "a calculated one from the Alexandria database"}, "values": {"filled_shells": {"Rb 4p": {"electrons_per_atom": 6.0, "centre_eV": -11.03, "lower_mark_eV": -11.3, "upper_mark_eV": -10.8}, "Au 5d": {"electrons_per_atom": 9.6, "centre_eV": -3.47, "lower_mark_eV": -5.0, "upper_mark_eV": -2.0}, "S 3p": {"electrons_per_atom": 5.0, "centre_eV": -2.64, "lower_mark_eV": -5.6, "upper_mark_eV": -0.6}}, "shares_within_0.3_eV_of_the_valence_band_top_percent": {"S 3p": 72, "Au 5d": 24, "the rest": 4}, "shares_within_0.3_eV_of_the_conduction_band_bottom_percent": {"S 3p": 6, "Au 5d": 5, "the rest": 89}, "shares_of_the_highest_filled_state_percent": {"S 3p": 76, "Au 5d": 22, "the rest": 2}, "shares_of_the_lowest_empty_state_percent": {"Au 5d": 3, "S 3p": 3, "the rest": 94}}, "ground_state": {"method": "r²SCAN+rVV10", "program": "our DFT code", "energy_above_hull_meV_per_atom": 0, "magnetic_order": "none"}, "notes_on_the_results": {"notes": ["The highest energy at which Rb 4p holds most of the states is −10.68 eV, and the next band begins 4.50 eV above that.", "The rest of the states lies in shells that aren't named, such as most elements' outer s, or in no orbital, as between the atoms. At the conduction-band bottom it is so large that the named shells are a poor description. Most metals' empty p shells aren't projected on, so their neighbours' counts and shares take in part of that weight.", "The remaining notes are on the crystal's structure and ground state.", "The crystal's relaxation moved far from the starting structure.", "Learned potentials relaxed some other structures of this formula and put them higher, and DFT didn't calculate them, so one may still be lower."]}, "run_times": {"this_property": ["Our DFT code, r²SCAN+rVV10 single point with density of states (6 atoms, 100 k-points, 1,089-point k-mesh for the density of states): 11 s on 16 vCPUs (Intel Xeon)."]}}